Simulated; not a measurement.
{"series": "Cu(CF3C(O)CC(CF3)O)(hfac)* (hfac is hexafluoroacetylacetonate, C5HO2F6), on the clean faces of conductors", "what_changes": "the face", "about": "These values are gathered from the members' own records, and the series may have further members that aren't given here. A pair of members is compared in the methods that have both. The methods disagree on it if two put it in opposite orders, each by more than any stated margin, and it's otherwise too close to tell if one is within that margin. Signs are counted likewise. A percentage is null where the mean size is within the margin. Agreement between methods doesn't show that they're right.", "quantities": [{"quantity": "the energy of Cu(solid) + 4 H2O(g) + 10 CH4(g) + 12 HF(g) → Cu(CF3C(O)CC(CF3)O)(hfac)* + 29.5 H2(g), in eV", "methods_and_checks": ["Plane-wave PAW DFT. rev-vdW-DF2 made the structures and vibrations, from starts that learned potentials proposed, and r²SCAN+rVV10, optB88-vdW and RPBE are single points on those structures. optB88-vdW is close kin to rev-vdW-DF2, so their agreement shows little, and RPBE has no dispersion, so it binds large fragments too weakly. A star marks what is adsorbed. Each fragment is alone in its cell on a clean face, where a film that grows is crowded and rough. Energies are electronic, with no zero-point energy unless they say so. Against 9 binding energies of H, O and small molecules on Ru, Rh and Ir, derived from measurements, the mean absolute error was 0.33 eV (29% of the mean size) in rev-vdW-DF2, 0.49 (43%) in r²SCAN+rVV10, 0.33 (29%) in optB88-vdW and 0.29 (25%) in RPBE. In rev-vdW-DF2, all of them were too strong. RPBE's error is mostly that of NH₃ and two alkanes, which it binds too weakly or not at all. In rev-vdW-DF2, 7 differences between them of over 0.2 eV (0.61 on average) were 25% off, and 100% had the right sign. So rev-vdW-DF2 missed our pass mark (0.2 eV and 25%, with differences under 50% off and 85% right in sign). Trends between faces are barely tested. No measured case had a halogen, a precursor or a large ligand, or was on Mo or a compound. In all 26 whole reactions that were checked against tabulated enthalpies (of metal halides, carbonyls and RuO₄), all four methods put the way from the gaseous precursor to the film too far uphill, by a mean 1.6 to 1.9 eV a molecule (47% to 57% of the mean size). Their spread doesn't show this error, and how it's shared among the steps is unknown."], "members": [{"member": "Cu(111)", "rev-vdW-DF2": 19.46, "r²SCAN+rVV10": 20.27, "optB88-vdW": 18.52, "RPBE": 25.09}, {"member": "η₂-CuAl(001)", "note": "In DFT 1 of its 4 starts didn't stay whole, and the lowest of those became Cu(CF2C(O)CHC(CF3)O)(CF3C(O)CC(CF3)O)* + F*, so this minimum may be a high and short-lived one, whose energy is no guide to how strongly the face binds it.", "rev-vdW-DF2": 15.34, "r²SCAN+rVV10": 16.59, "optB88-vdW": 14.22, "RPBE": 21.15}, {"member": "θ-CuAl₂(001)", "rev-vdW-DF2": 15.16, "r²SCAN+rVV10": 16.37, "optB88-vdW": 14.1, "RPBE": 21.28}, {"member": "θ-CuAl₂(101)", "note": "It moves an atom of the slab by 0.88 Å, so it doesn't simply lie on the face as that was cut.", "rev-vdW-DF2": 17.53, "r²SCAN+rVV10": 18.89, "optB88-vdW": 16.5, "RPBE": 22.73}], "agreement": {"margin": 0.05, "all methods but RPBE": {"on_each_member's_sign": {"agree": 4, "disagree": 0}, "on_each_pair's_order": {"agree": 6, "disagree": 0}}, "all methods": {"on_each_member's_sign": {"agree": 4, "disagree": 0}, "on_each_pair's_order": {"agree": 5, "disagree": 1}}, "r²SCAN+rVV10 against rev-vdW-DF2": {"on_each_member's_sign": {"agree": 4, "disagree": 0}, "on_each_pair's_order": {"agree": 6, "disagree": 0}, "mean_difference": 1.16, "mean_absolute_difference_as_percent_of_the_mean_size": 6.9, "mean_absolute_difference_in_changes_between_members_as_percent_of_their_mean_size": 11.2}, "optB88-vdW against rev-vdW-DF2": {"on_each_member's_sign": {"agree": 4, "disagree": 0}, "on_each_pair's_order": {"agree": 6, "disagree": 0}, "mean_difference": -1.04, "mean_absolute_difference_as_percent_of_the_mean_size": 6.1, "mean_absolute_difference_in_changes_between_members_as_percent_of_their_mean_size": 3.8}, "RPBE against rev-vdW-DF2": {"on_each_member's_sign": {"agree": 4, "disagree": 0}, "on_each_pair's_order": {"agree": 5, "disagree": 1}, "mean_difference": 5.69, "mean_absolute_difference_as_percent_of_the_mean_size": 33.7, "mean_absolute_difference_in_changes_between_members_as_percent_of_their_mean_size": 19.5}}}]}